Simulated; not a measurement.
{"formula": "YMn2O5", "space_group": "Pbam", "property": "Bader charges", "method": {"name": "r²SCAN+U (U = 1.7 eV on Mn), with Bader's analysis of the density", "program": "our DFT code", "known_error": "In our tests on over 100 crystals, our DFT code's and VASP's mean charges of an element differed by 0.01 e in the median, and by about 0.3 e at most, in perchlorates, where our DFT code's match a calculation with all the electrons."}, "notes": ["Sites are numbered by element in the order of the structure's list, and are given only where an element's atoms differ by 0.05 e or more.", "A Bader charge is not an oxidation state: in a salt it's usually smaller, and in an alloy it also counts how the atoms share the space.", "Our own script averages the atoms' charges, and gives any maximum of the density on a bond between two like atoms of a non-metal or metalloid to those atoms.", "The remaining notes are on the crystal's structure and ground state.", "In our tests on oxides, the gap in r²SCAN with a U missed measured ones by 0.5 eV on average, and was about as often too wide as too narrow.", "r²SCAN+U can choose the wrong magnetic order, or give one to a crystal that really has none."], "values": {"mean_charges_e": {"Y": 2.28, "Mn": 1.91, "O": -1.22}, "charges_of_unlike_sites_e": {"Mn1": 2.0, "Mn2": 1.82, "O1": -1.28, "O2": -1.21, "O3": -1.14, "O4": -1.24}, "mean_basin_volumes_Å3": {"Y": 12.0, "Mn": 7.7, "O": 12.0}}, "structure": {"cell": {"a": 7.266, "b": 8.49, "c": 5.686}, "sites": [["Y", "4g", 0.1379, 0.3288, 0], ["Mn", "4e", 0, 0, 0.2548], ["Mn", "4h", 0.0873, 0.6507, 0.5], ["O", "4f", 0, 0.5, 0.2713], ["O", "4g", 0.1624, 0.056, 0], ["O", "4h", 0.1512, 0.0675, 0.5], ["O", "8i", 0.1053, 0.794, 0.2428]], "relaxed_in": "r²SCAN+U (U = 1.7 eV on Mn)", "starting_structure": "a calculated one from the Materials Project"}, "ground_state": {"method": "r²SCAN+U", "program": "our DFT code", "energy_above_hull_meV_per_atom": 0, "magnetic_order": "antiferromagnetic"}, "run_times": {"this_property": ["Our DFT code, r²SCAN+U single point with Bader charges (64 atoms, 64 k-points, spin-polarised): 4.5 min on 16 vCPUs (AMD EPYC)."]}}